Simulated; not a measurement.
{"material": "CuS on AlGaN₂(0001)", "family": "contacts to nitride semiconductors", "design": {"semiconductor": "AlGaN2", "face": "(0001)", "contact": "CuS"}, "name": "CuS on AlGaN₂(0001)", "semiconductor": "AlGaN2", "semiconductor_face": "(0001)", "contact": "CuS", "contact_structure": "relaxed from COD 9009723", "contact_space_group": "P6_3/mmc", "spin": "none, so any magnetic order is left out", "terminating_element": null, "segregated_element": null, "method": "Periodic cells of alternating semiconductor and contact, each with two interfaces and its own orientation of the contact, which takes the strain. The learned potential PET-MAD chose each cell's endings and arrangement. Our DFT code then relaxed all but the semiconductor's middle in r²SCAN (PAW, 480 eV). A barrier joins r²SCAN's Fermi level to the bulk's HSE06 band edges through the electrostatic potential in that middle, with spin–orbit coupling in the valence edge. It is the named face's, and the interface energy is the mean of that face's and the opposite one's. The interface energy is against the bulk semiconductor and the strained contact, whose strain energy is the learned potential's, at the chemical potentials given, which are in the middle of any range that is left free, and against the pure element for any added atoms. That with no reservoir has each cell at the potentials that favour it least, of those that the two crystals allow with the difference between the two mixed elements held as given. A relaxation has settled once its forces are under 0.12 eV/Å and the next step promises under 0.03 eV, or once they are under 0.35 eV/Å and two steps have gained under 0.03 eV.", "check_against_measurements": {"summary": "This method failed its comparison with measurements on such contacts. Against published electron barriers of 13 contacts on GaN and AlN, it was 1.16 eV off (root mean square), though studies of n-type and p-type layers differ by more than that among themselves. Within one study, the difference between two contacts was 1.00 eV off, which is worse than the 0.42 eV of predicting none. AlGaN₂, BN, most compounds and interface energies are unchecked. That comparison came before the search was made to favour stoichiometric faces, and a rerun of most of its cases was still worse than predicting none. The calculated gaps of GaN and AlN are 3.15 and 5.61 eV, against a measured 3.43 (Liu et al., MRS Proceedings) and 6.02 (Physical Review B 82, 075208, 2010). So these values are this method's, and aren't known to be a real contact's.", "properties": {}}, "notes": ["with one cell, the barrier is that of the arrangement found, and another search could give a different one", "across this face the ordered alloy is a stack of pure planes, and each face is tried with only three of its four endings, so which parent compound's layer the contact meets, and a surplus of up to a plane, needn't be a preference", "on this polar face the barrier is rough, as the potential's slope in the semiconductor's middle is followed in a straight line to the face", "every interface is clean and at 0 K; the search lets the outer 3 to 4 Å of each crystal mix, which for a reactive metal can take up most or all of the contact, as that may be only 11 Å thick", "the search is short and can miss the lowest arrangement, and the barriers have no image lowering or band bending", "the k-mesh is shifted to leave out the zone's centre, so states at a band's very edge aren't sampled; a negative barrier means that the Fermi level lies in the band, and its size is rough", "VASP supplied the band edges' small steps from the k-mesh to the true extrema, and the spin–orbit shift", "the two mixed elements' chemical potentials differ as the energies of formation of AlN and GaN do, or as nearly as the contact allows", "in choosing the cells, any more or less N than a stoichiometric face has was priced at whichever end of the semiconductor's range of chemical potentials favours it least", "AlGaN₂ is an ordered crystal, which stands for the alloy with equal parts", "the search could add or remove outer atoms, so the element that meets the contact needn't be the one that usually ends this face"], "electron_barrier_eV": 1.46, "hole_barrier_eV": 2.72, "hse06_band_gap_eV": 4.18, "interface_energy_J_per_m2": 0.93, "interface_energy_with_no_reservoir_J_per_m2": 1.13, "values_are": "means over the cells", "cells_without_a_result": 0, "barrier_standard_error_eV": 0.27, "barrier_standard_error_is": "from the 0.27 eV by which such a contact's cells usually scatter", "chemical_potentials_against_the_elements_eV": {"Al": -2.6, "Ga": -0.65, "N": -0.65, "Cu": -0.28, "S": -0.28}, "cells": [{"contact_face": "(0001)", "contact_strains_percent": [-3.7, -3.7], "area_angstrom2": 34.3, "formula": "Al16Cu27Ga20N36S24", "electron_barrier_eV": 1.46, "hole_barrier_eV": 2.72, "interface_energy_J_per_m2": 0.93, "rough_electron_barrier_at_the_opposite_face_eV": 3.76, "k_mesh": [6, 6, 1], "largest_force_eV_per_angstrom": 0.038, "relaxation_settled": true, "thickest_mixed_layer_angstrom": 0.0, "contact_atoms": 51, "contact_atoms_over_3.6_angstrom_from_the_semiconductors": 42, "structure_from_the_learned_potential": {"lattice_angstrom": [[6.291, 0.0, 0.0], [-3.145, 5.448, 0.0], [4.173, 0.01, 46.688]], "species": ["Cu", "S", "S", "S", "Cu", "Cu", "Cu", "Cu", "Cu", "N", "N", "N", "N", "Ga", "Ga", "Ga", "Ga", "N", "N", "N", "N", "Al", "Al", "Al", "Al", "N", "N", "N", "N", "Ga", "Ga", "Ga", "Ga", "N", "N", "N", "N", "Al", "Al", "Al", "Al", "N", "N", "N", "N", "Ga", "Ga", "Ga", "Ga", "N", "N", "N", "N", "Al", "Al", "Al", "Al", "N", "N", "N", "N", "Ga", "Ga", "Ga", "Ga", "N", "N", "N", "N", "Al", "Al", "Al", "Al", "N", "N", "N", "N", "Ga", "Ga", "Ga", "Ga", "S", "S", "S", "Cu", "Cu", "Cu", "Cu", "Cu", "Cu", "S", "S", "Cu", "Cu", "Cu", "S", "S", "S", "S", "S", "S", "S", "Cu", "Cu", "Cu", "Cu", "Cu", "Cu", "S", "S", "S", "Cu", "Cu", "Cu", "S", "S", "S", "S", "S", "S", "Cu", "Cu", "Cu"], "cartesian_positions_angstrom": [[-1.572, 4.539, -14.232], [3.449, 2.705, -14.184], [0.616, 1.104, -14.185], [0.65, 4.356, -14.189], [4.716, 0.906, -13.992], [1.546, 2.746, -12.576], [0.29, 0.154, -12.268], [-0.006, 5.098, -12.266], [4.444, 2.897, -12.27], [1.571, 2.722, -10.604], [3.155, 5.439, -10.434], [4.718, 2.733, -10.435], [-0.012, 5.439, -10.436], [0.016, 1.829, -9.888], [1.578, 4.516, -9.888], [3.124, 1.819, -9.893], [-1.573, 4.537, -9.801], [0.005, 1.82, -7.893], [1.576, 4.532, -7.893], [3.138, 1.816, -7.894], [-1.573, 4.539, -7.845], [3.152, 0.0, -7.33], [6.286, 0.004, -7.329], [4.716, 2.716, -7.33], [1.573, 2.723, -7.325], [-0.003, 0.002, -5.421], [-1.574, 2.721, -5.422], [3.147, 0.002, -5.422], [1.572, 2.724, -5.42], [1.572, 4.54, -4.766], [3.145, 1.816, -4.766], [-1.573, 4.54, -4.772], [-0.001, 1.817, -4.766], [1.573, 4.54, -2.798], [3.145, 1.816, -2.798], [-1.573, 4.54, -2.798], [0.0, 1.816, -2.798], [0.0, 0.0, -2.226], [-1.573, 2.724, -2.226], [3.145, 0.0, -2.226], [1.573, 2.724, -2.226], [0.0, 0.0, -0.334], [-1.573, 2.724, -0.334], [3.145, 0.0, -0.334], [1.573, 2.724, -0.334], [1.573, 4.54, 0.334], [3.145, 1.816, 0.334], [-1.573, 4.54, 0.334], [0.0, 1.816, 0.334], [1.573, 4.54, 2.3], [3.145, 1.816, 2.3], [-1.573, 4.54, 2.3], [0.0, 1.816, 2.3], [0.0, 0.0, 2.872], [-1.573, 2.724, 2.872], [3.145, 0.0, 2.872], [1.573, 2.724, 2.872], [0.003, 0.007, 4.772], [-1.578, 2.725, 4.772], [3.148, -0.004, 4.773], [1.573, 2.725, 4.77], [1.58, 4.54, 5.425], [3.142, 1.812, 5.424], [-1.573, 4.541, 5.426], [-0.002, 1.825, 5.424], [1.595, 4.541, 7.399], [-0.008, 1.838, 7.397], [3.134, 1.8, 7.397], [-1.571, 4.542, 7.405], [4.692, 2.721, 7.948], [0.011, 0.028, 7.95], [0.019, 5.43, 7.953], [1.574, 2.726, 7.965], [4.628, 2.719, 9.855], [0.038, 0.086, 9.858], [0.053, 5.378, 9.862], [1.572, 2.727, 9.875], [-1.573, 4.543, 10.453], [3.092, 1.744, 10.538], [1.667, 4.535, 10.536], [-0.041, 1.905, 10.536], [-0.427, 2.618, 12.732], [2.476, 4.501, 12.732], [2.662, 1.056, 12.735], [-1.574, 4.546, 12.969], [4.72, 0.904, 13.613], [1.562, 2.726, 13.721], [2.621, 0.896, 16.381], [-0.504, 2.838, 16.277], [2.7, 4.635, 16.285], [4.731, 0.992, 15.916], [1.631, 2.781, 15.98], [4.704, 4.531, 18.102], [1.534, 6.311, 18.244], [1.537, 2.669, 18.29], [-1.546, 4.6, 15.644], [0.481, 4.5, 19.033], [3.634, 6.3, 19.036], [3.657, 2.712, 19.021], [0.477, 4.526, 21.143], [3.647, 6.318, 21.146], [3.656, 2.724, 21.128], [5.748, 2.694, 21.948], [2.574, 4.517, 21.954], [-0.544, 6.364, 21.95], [4.691, 4.532, 23.85], [1.548, 6.343, 23.788], [1.545, 2.715, 23.808], [5.739, 2.708, 24.305], [2.591, 4.53, 24.314], [-0.546, 6.35, 24.304], [5.742, 2.712, 26.601], [2.595, 4.529, 26.614], [-0.55, 6.345, 26.6], [0.495, 4.529, 27.351], [3.647, 6.346, 27.352], [3.645, 2.708, 27.351], [0.475, 4.529, 29.448], [3.65, 6.371, 29.449], [3.656, 2.699, 29.448], [4.654, 4.541, 30.235], [1.554, 6.312, 30.24], [1.573, 2.744, 30.24]]}, "structure_relaxed_in_r2scan": {"lattice_angstrom": [[6.291, 0.0, 0.0], [-3.145, 5.448, 0.0], [4.172, 0.007, 46.682]], "species": ["Cu", "S", "S", "S", "Cu", "Cu", "Cu", "Cu", "Cu", "N", "N", "N", "N", "Ga", "Ga", "Ga", "Ga", "N", "N", "N", "N", "Al", "Al", "Al", "Al", "N", "N", "N", "N", "Ga", "Ga", "Ga", "Ga", "N", "N", "N", "N", "Al", "Al", "Al", "Al", "N", "N", "N", "N", "Ga", "Ga", "Ga", "Ga", "N", "N", "N", "N", "Al", "Al", "Al", "Al", "N", "N", "N", "N", "Ga", "Ga", "Ga", "Ga", "N", "N", "N", "N", "Al", "Al", "Al", "Al", "N", "N", "N", "N", "Ga", "Ga", "Ga", "Ga", "S", "S", "S", "Cu", "Cu", "Cu", "Cu", "Cu", "Cu", "S", "S", "Cu", "Cu", "Cu", "S", "S", "S", "S", "S", "S", "S", "Cu", "Cu", "Cu", "Cu", "Cu", "Cu", "S", "S", "S", "Cu", "Cu", "Cu", "S", "S", "S", "S", "S", "S", "Cu", "Cu", "Cu"], "cartesian_positions_angstrom": [[-1.581, 4.536, -14.283], [3.453, 2.694, -14.178], [0.62, 1.113, -14.177], [0.651, 4.358, -14.181], [4.723, 0.899, -13.928], [1.562, 2.752, -12.594], [0.333, 0.151, -12.266], [-0.036, 5.074, -12.264], [4.42, 2.935, -12.264], [1.573, 2.725, -10.603], [3.156, 5.441, -10.438], [4.719, 2.736, -10.437], [-0.012, 5.442, -10.438], [0.015, 1.834, -9.883], [1.579, 4.519, -9.881], [3.121, 1.821, -9.884], [-1.574, 4.54, -9.79], [0.005, 1.822, -7.892], [1.576, 4.534, -7.892], [3.137, 1.817, -7.892], [-1.573, 4.54, -7.841], [3.152, 0.002, -7.322], [6.286, 0.005, -7.322], [4.716, 2.718, -7.323], [1.572, 2.724, -7.318], [-0.003, 0.003, -5.417], [-1.574, 2.72, -5.418], [3.148, 0.002, -5.418], [1.572, 2.724, -5.415], [1.573, 4.541, -4.768], [3.145, 1.816, -4.768], [-1.573, 4.54, -4.776], [-0.001, 1.817, -4.768], [1.573, 4.54, -2.798], [3.145, 1.816, -2.798], [-1.573, 4.54, -2.798], [0.0, 1.816, -2.798], [0.0, 0.0, -2.226], [-1.573, 2.724, -2.226], [3.145, 0.0, -2.226], [1.573, 2.724, -2.226], [0.0, 0.0, -0.334], [-1.573, 2.724, -0.334], [3.145, 0.0, -0.334], [1.573, 2.724, -0.334], [1.573, 4.54, 0.334], [3.145, 1.816, 0.334], [-1.573, 4.54, 0.334], [0.0, 1.816, 0.334], [1.573, 4.54, 2.3], [3.145, 1.816, 2.3], [-1.573, 4.54, 2.3], [0.0, 1.816, 2.3], [0.0, 0.0, 2.872], [-1.573, 2.724, 2.872], [3.145, 0.0, 2.872], [1.573, 2.724, 2.872], [0.004, 0.007, 4.776], [-1.579, 2.726, 4.776], [3.148, -0.004, 4.776], [1.572, 2.725, 4.774], [1.581, 4.541, 5.421], [3.141, 1.812, 5.421], [-1.573, 4.541, 5.424], [-0.003, 1.825, 5.422], [1.596, 4.542, 7.392], [-0.01, 1.84, 7.394], [3.132, 1.799, 7.393], [-1.572, 4.543, 7.401], [4.689, 2.723, 7.951], [0.011, 0.03, 7.951], [0.019, 5.428, 7.952], [1.573, 2.727, 7.962], [4.627, 2.719, 9.856], [0.038, 0.088, 9.856], [0.054, 5.378, 9.857], [1.572, 2.728, 9.866], [-1.573, 4.544, 10.475], [3.091, 1.743, 10.535], [1.668, 4.536, 10.535], [-0.04, 1.906, 10.535], [-0.416, 2.623, 12.732], [2.474, 4.504, 12.732], [2.66, 1.063, 12.733], [-1.572, 4.549, 12.967], [4.718, 0.914, 13.583], [1.572, 2.729, 13.719], [2.619, 0.9, 16.359], [-0.537, 2.8, 16.3], [2.69, 4.594, 16.303], [4.727, 0.946, 15.893], [1.593, 2.762, 15.968], [4.699, 4.524, 18.127], [1.545, 6.336, 18.226], [1.548, 2.698, 18.272], [-1.551, 4.584, 15.672], [0.489, 4.523, 19.037], [3.646, 6.321, 19.036], [3.658, 2.719, 19.039], [0.488, 4.524, 21.134], [3.646, 6.324, 21.133], [3.656, 2.716, 21.135], [5.752, 2.699, 21.945], [2.586, 4.52, 21.946], [-0.546, 6.352, 21.94], [4.692, 4.532, 23.905], [1.552, 6.353, 23.839], [1.551, 2.718, 23.851], [5.746, 2.711, 24.314], [2.589, 4.534, 24.316], [-0.544, 6.35, 24.304], [5.742, 2.715, 26.616], [2.596, 4.53, 26.616], [-0.549, 6.346, 26.602], [0.496, 4.533, 27.354], [3.648, 6.346, 27.352], [3.642, 2.709, 27.353], [0.489, 4.537, 29.447], [3.654, 6.35, 29.444], [3.641, 2.7, 29.445], [4.671, 4.523, 30.246], [1.561, 6.33, 30.252], [1.552, 2.732, 30.248]]}}], "notes_on_the_results": {"notes": ["the search could add or remove atoms at the chemical potentials given, as if from a reservoir, and the interface energy includes what that gained; had the two crystals been their only source, with pure elements left over or the alloy's proportions shifted, the same cells would give 1.13 J/m², or less if those elements reacted in turn"]}, "run_times": ["structure search with the learned potential PET-MAD (123 atoms): 548 s on 16 vCPUs (AMD EPYC).", "r²SCAN relaxation in our DFT code (123 atoms): 247 s on 16 vCPUs (Intel Xeon).", "r²SCAN single point in our DFT code (123 atoms): 1,072 s on 16 vCPUs (Intel Xeon)."]}